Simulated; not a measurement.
{"material": "HfMo₂ on AlN(10-10)", "family": "contacts to nitride semiconductors", "design": {"semiconductor": "AlN", "face": "(10-10)", "contact": "HfMo2"}, "name": "HfMo₂ on AlN(10-10)", "semiconductor": "AlN", "semiconductor_face": "(10-10)", "contact": "HfMo2", "contact_structure": "relaxed from COD 1522747", "contact_space_group": "Fd-3m", "spin": "none, so any magnetic order is left out", "terminating_element": null, "segregated_element": null, "method": "Periodic cells of alternating semiconductor and contact, each with two interfaces and its own orientation of the contact, which takes the strain. The learned potential PET-MAD chose each cell's endings and arrangement. Our DFT code then relaxed all but the semiconductor's middle in r²SCAN (PAW, 480 eV). A barrier joins r²SCAN's Fermi level to the bulk's HSE06 band edges through the electrostatic potential in that middle, with spin–orbit coupling in the valence edge. It and the interface energy are means of the cell's two interfaces. The interface energy is against the bulk semiconductor and the strained contact, whose strain energy is the learned potential's, at the chemical potentials given, which are in the middle of any range that is left free, and against the pure element for any added atoms. That with no reservoir has each cell at the potentials that favour it least, of those that the two crystals allow. A relaxation has settled once its forces are under 0.12 eV/Å and the next step promises under 0.03 eV, or once they are under 0.35 eV/Å and two steps have gained under 0.03 eV.", "check_against_measurements": {"summary": "This method failed its comparison with measurements on such contacts. Against published electron barriers of 13 contacts on GaN and AlN, it was 1.16 eV off (root mean square), though studies of n-type and p-type layers differ by more than that among themselves. Within one study, the difference between two contacts was 1.00 eV off, which is worse than the 0.42 eV of predicting none. AlGaN₂, BN, most compounds and interface energies are unchecked. That comparison came before the search was made to favour stoichiometric faces, and a rerun of most of its cases was still worse than predicting none. The calculated gaps of GaN and AlN are 3.15 and 5.61 eV, against a measured 3.43 (Liu et al., MRS Proceedings) and 6.02 (Physical Review B 82, 075208, 2010). So these values are this method's, and aren't known to be a real contact's.", "properties": {}}, "notes": ["with one cell, the barrier is that of the arrangement found, and another search could give a different one", "every interface is clean and at 0 K; the search lets the outer 3 to 4 Å of each crystal mix, which for a reactive metal can take up most or all of the contact, as that may be only 11 Å thick", "the search is short and can miss the lowest arrangement, and the barriers have no image lowering or band bending", "the k-mesh is shifted to leave out the zone's centre, so states at a band's very edge aren't sampled; a negative barrier means that the Fermi level lies in the band, and its size is rough", "VASP supplied the band edges' small steps from the k-mesh to the true extrema, and the spin–orbit shift", "in choosing the cells, any more or less N than a stoichiometric face has was priced at whichever end of the semiconductor's range of chemical potentials favours it least"], "electron_barrier_eV": 2.51, "hole_barrier_eV": 3.1, "hse06_band_gap_eV": 5.61, "interface_energy_J_per_m2": 2.36, "interface_energy_with_no_reservoir_J_per_m2": 2.42, "values_are": "means over the cells", "cells_without_a_result": 0, "barrier_standard_error_eV": 0.27, "barrier_standard_error_is": "from the 0.27 eV by which such a contact's cells usually scatter", "chemical_potentials_against_the_elements_eV": {"Al": -1.63, "N": -1.63, "Hf": -0.25, "Mo": -0.13}, "cells": [{"contact_face": "(111)", "contact_strains_percent": [0.8, -6.8], "area_angstrom2": 46.3, "formula": "Al54Hf15Mo27N54", "electron_barrier_eV": 2.51, "hole_barrier_eV": 3.1, "interface_energy_J_per_m2": 2.36, "rough_electron_barriers_at_the_semiconductors_upper_and_lower_faces_from_the_field_in_its_middle_eV": [2.56, 2.46], "k_mesh": [6, 4, 1], "largest_force_eV_per_angstrom": 0.078, "relaxation_settled": true, "thickest_mixed_layer_angstrom": 0.0, "contact_atoms": 42, "contact_atoms_over_3.6_angstrom_from_the_semiconductors": 30, "structure_from_the_learned_potential": {"lattice_angstrom": [[0.0, 4.974, 0.0], [-9.318, 0.0, 0.0], [-1.408, 2.087, 40.346]], "species": ["Mo", "Mo", "Mo", "Mo", "Mo", "Mo", "Hf", "Hf", "Mo", "Mo", "Hf", "Hf", "N", "Al", "N", "Al", "Al", "N", "N", "Al", "Al", "N", "Al", "N", "Al", "N", "N", "Al", "N", "Al", "N", "N", "N", "Al", "Al", "Al", "Al", "N", "Al", "N", "Al", "N", "Al", "N", "Al", "N", "Al", "N", "Al", "N", "Al", "N", "Al", "N", "Al", "N", "Al", "N", "Al", "N", "Al", "N", "Al", "N", "Al", "N", "Al", "N", "Al", "N", "Al", "N", "Al", "N", "Al", "N", "Al", "N", "Al", "N", "Al", "N", "Al", "N", "Al", "N", "Al", "N", "Al", "N", "Al", "N", "Al", "N", "Al", "N", "Al", "Al", "Al", "N", "N", "N", "N", "Al", "N", "Al", "N", "Al", "Al", "N", "Al", "N", "Al", "N", "N", "N", "Al", "Al", "N", "Al", "Hf", "Mo", "Mo", "Hf", "Mo", "Hf", "Mo", "Mo", "Mo", "Mo", "Mo", "Mo", "Hf", "Hf", "Mo", "Mo", "Hf", "Hf", "Mo", "Mo", "Mo", "Mo", "Mo", "Mo", "Hf", "Hf", "Mo", "Mo", "Hf", "Hf"], "cartesian_positions_angstrom": [[-5.47, 2.04, -15.764], [-7.834, 3.263, -15.757], [-5.477, 4.526, -15.739], [-3.12, 0.864, -15.698], [-0.824, 4.562, -15.71], [-0.803, 2.1, -15.699], [-7.846, 0.704, -14.11], [-3.133, 3.39, -13.873], [-4.69, 0.704, -13.525], [-9.296, 3.336, -13.308], [-1.521, 0.984, -13.138], [-6.254, 3.117, -13.147], [-3.11, 2.985, -11.306], [-3.204, 4.836, -11.223], [-9.309, 3.068, -11.187], [-6.23, 0.08, -11.153], [-9.21, 4.926, -11.13], [-6.223, 3.147, -11.079], [-1.564, 0.585, -10.476], [-1.577, 2.5, -10.353], [-4.634, 2.482, -10.32], [-4.657, 0.6, -10.306], [-7.774, 2.504, -10.264], [-7.752, 0.631, -10.236], [-1.559, 4.977, -8.548], [-1.559, 3.077, -8.566], [-4.646, 3.075, -8.529], [-4.662, 4.968, -8.49], [-7.775, 3.089, -8.489], [-7.758, 4.977, -8.45], [-3.094, 0.594, -7.647], [-0.025, 0.598, -7.638], [-6.202, 0.601, -7.604], [-3.102, 2.493, -7.624], [-0.014, 2.497, -7.616], [-6.205, 2.497, -7.609], [-6.208, 0.011, -5.804], [-6.21, 3.09, -5.83], [-3.102, 0.013, -5.823], [-3.103, 3.087, -5.843], [-0.006, 0.013, -5.818], [-0.005, 3.089, -5.837], [-7.765, 2.501, -4.931], [-7.765, 0.602, -4.931], [-4.659, 2.501, -4.931], [-4.659, 0.602, -4.931], [-1.553, 2.501, -4.931], [-1.553, 0.602, -4.931], [-4.659, 0.014, -3.138], [-4.659, 3.089, -3.138], [-1.553, 0.014, -3.138], [-1.553, 3.089, -3.138], [-7.765, 0.014, -3.138], [-7.765, 3.089, -3.138], [-6.212, 2.501, -2.242], [-6.212, 0.602, -2.242], [-3.106, 2.501, -2.242], [-3.106, 0.602, -2.242], [0.0, 2.501, -2.242], [0.0, 0.602, -2.242], [-3.106, 0.014, -0.448], [-3.106, 3.089, -0.448], [0.0, 0.014, -0.448], [0.0, 3.089, -0.448], [-6.212, 0.014, -0.448], [-6.212, 3.089, -0.448], [-4.659, 2.501, 0.448], [-4.659, 0.602, 0.448], [-1.553, 2.501, 0.448], [-1.553, 0.602, 0.448], [-7.765, 2.501, 0.448], [-7.765, 0.602, 0.448], [-1.553, 0.014, 2.242], [-1.553, 3.089, 2.242], [-7.765, 0.014, 2.242], [-7.765, 3.089, 2.242], [-4.659, 0.014, 2.242], [-4.659, 3.089, 2.242], [-3.106, 2.501, 3.138], [-3.106, 0.602, 3.138], [0.0, 2.501, 3.138], [0.0, 0.602, 3.138], [-6.212, 2.501, 3.138], [-6.212, 0.602, 3.138], [0.0, 0.014, 4.931], [0.0, 3.089, 4.931], [-6.212, 0.014, 4.931], [-6.212, 3.089, 4.931], [-3.106, 0.014, 4.931], [-3.106, 3.089, 4.931], [-1.549, 2.5, 5.818], [-1.548, 0.602, 5.833], [-7.766, 2.502, 5.824], [-7.768, 0.602, 5.839], [-4.661, 2.501, 5.814], [-4.661, 0.604, 5.828], [-4.665, 4.986, 7.606], [-1.536, 4.983, 7.612], [-7.771, 4.985, 7.623], [-4.665, 3.088, 7.622], [-1.538, 3.085, 7.63], [-7.772, 3.086, 7.642], [-3.097, 0.6, 8.483], [-3.104, 2.491, 8.475], [-6.221, 0.6, 8.519], [-6.214, 2.494, 8.507], [-9.314, 0.593, 8.559], [-9.317, 2.49, 8.534], [-3.095, 4.985, 10.245], [-3.104, 3.103, 10.283], [-6.23, 5.0, 10.303], [-6.215, 3.11, 10.336], [-9.294, 4.99, 10.358], [-0.005, 3.095, 10.388], [-4.64, 0.64, 11.078], [-1.574, 0.612, 11.165], [-4.644, 2.539, 11.186], [-1.602, 2.509, 11.219], [-7.747, 0.61, 11.245], [-7.745, 2.492, 11.242], [-4.584, 0.4, 13.123], [-1.507, 0.438, 13.191], [-0.072, 3.055, 13.436], [-7.793, 0.484, 13.443], [-6.186, 2.971, 13.594], [-3.023, 2.895, 14.123], [-0.736, 1.638, 15.682], [-0.739, 4.175, 15.699], [-3.012, 0.411, 15.717], [-7.741, 2.927, 15.696], [-5.389, 1.662, 15.745], [-5.391, 4.158, 15.746], [-3.054, 2.898, 17.407], [-7.714, 0.432, 17.351], [-9.232, 2.909, 17.912], [-4.611, 0.415, 17.949], [-1.482, 0.418, 18.485], [-6.149, 2.911, 18.495], [-1.478, 2.904, 20.158], [-6.14, 0.425, 20.166], [-8.474, 4.152, 20.153], [-3.806, 1.664, 20.171], [-8.474, 1.664, 20.152], [-3.805, 4.152, 20.176], [-1.483, 0.419, 21.832], [-6.13, 2.918, 21.836], [-7.672, 0.422, 22.37], [-3.034, 2.914, 22.4], [-9.227, 2.893, 22.926], [-4.561, 0.446, 22.976]]}, "structure_relaxed_in_r2scan": {"lattice_angstrom": [[0.0, 4.974, 0.0], [-9.318, 0.0, 0.0], [-1.392, 2.213, 40.444]], "species": ["Mo", "Mo", "Mo", "Mo", "Mo", "Mo", "Hf", "Hf", "Mo", "Mo", "Hf", "Hf", "N", "Al", "N", "Al", "Al", "N", "N", "Al", "Al", "N", "Al", "N", "Al", "N", "N", "Al", "N", "Al", "N", "N", "N", "Al", "Al", "Al", "Al", "N", "Al", "N", "Al", "N", "Al", "N", "Al", "N", "Al", "N", "Al", "N", "Al", "N", "Al", "N", "Al", "N", "Al", "N", "Al", "N", "Al", "N", "Al", "N", "Al", "N", "Al", "N", "Al", "N", "Al", "N", "Al", "N", "Al", "N", "Al", "N", "Al", "N", "Al", "N", "Al", "N", "Al", "N", "Al", "N", "Al", "N", "Al", "N", "Al", "N", "Al", "N", "Al", "Al", "Al", "N", "N", "N", "N", "Al", "N", "Al", "N", "Al", "Al", "N", "Al", "N", "Al", "N", "N", "N", "Al", "Al", "N", "Al", "Hf", "Mo", "Mo", "Hf", "Mo", "Hf", "Mo", "Mo", "Mo", "Mo", "Mo", "Mo", "Hf", "Hf", "Mo", "Mo", "Hf", "Hf", "Mo", "Mo", "Mo", "Mo", "Mo", "Mo", "Hf", "Hf", "Mo", "Mo", "Hf", "Hf"], "cartesian_positions_angstrom": [[-5.494, 1.962, -15.786], [-7.842, 3.189, -15.776], [-5.494, 4.448, -15.767], [-3.146, 0.774, -15.762], [-0.829, 4.465, -15.727], [-0.819, 2.007, -15.736], [-7.872, 0.658, -14.149], [-3.16, 3.3, -13.855], [-4.74, 0.685, -13.546], [-9.312, 3.208, -13.219], [-1.557, 0.83, -13.219], [-6.281, 3.096, -13.126], [-3.122, 3.043, -11.262], [-3.255, 4.89, -11.245], [-9.28, 3.132, -11.158], [-6.216, 0.109, -11.179], [-9.175, 5.014, -11.175], [-6.223, 3.157, -11.068], [-1.558, 0.61, -10.503], [-1.579, 2.525, -10.394], [-4.631, 2.506, -10.317], [-4.673, 0.631, -10.256], [-7.759, 2.528, -10.249], [-7.731, 0.659, -10.217], [-1.556, 4.99, -8.596], [-1.554, 3.088, -8.574], [-4.65, 3.094, -8.506], [-4.664, 4.983, -8.488], [-7.768, 3.107, -8.467], [-7.755, 4.994, -8.461], [-3.083, 0.603, -7.649], [-0.028, 0.608, -7.643], [-6.203, 0.61, -7.588], [-3.096, 2.505, -7.637], [-0.017, 2.509, -7.627], [-6.201, 2.507, -7.606], [-6.21, 0.012, -5.809], [-6.21, 3.093, -5.816], [-3.099, 0.016, -5.838], [-3.102, 3.088, -5.838], [-0.009, 0.016, -5.834], [-0.006, 3.09, -5.833], [-7.765, 2.501, -4.931], [-7.765, 0.602, -4.931], [-4.659, 2.501, -4.931], [-4.659, 0.602, -4.931], [-1.553, 2.501, -4.931], [-1.553, 0.602, -4.931], [-4.659, 0.014, -3.138], [-4.659, 3.089, -3.138], [-1.553, 0.014, -3.138], [-1.553, 3.089, -3.138], [-7.765, 0.014, -3.138], [-7.765, 3.089, -3.138], [-6.212, 2.501, -2.242], [-6.212, 0.602, -2.242], [-3.106, 2.501, -2.242], [-3.106, 0.602, -2.242], [0.0, 2.501, -2.242], [0.0, 0.602, -2.242], [-3.106, 0.014, -0.448], [-3.106, 3.089, -0.448], [0.0, 0.014, -0.448], [0.0, 3.089, -0.448], [-6.212, 0.014, -0.448], [-6.212, 3.089, -0.448], [-4.659, 2.501, 0.448], [-4.659, 0.602, 0.448], [-1.553, 2.501, 0.448], [-1.553, 0.602, 0.448], [-7.765, 2.501, 0.448], [-7.765, 0.602, 0.448], [-1.553, 0.014, 2.242], [-1.553, 3.089, 2.242], [-7.765, 0.014, 2.242], [-7.765, 3.089, 2.242], [-4.659, 0.014, 2.242], [-4.659, 3.089, 2.242], [-3.106, 2.501, 3.138], [-3.106, 0.602, 3.138], [0.0, 2.501, 3.138], [0.0, 0.602, 3.138], [-6.212, 2.501, 3.138], [-6.212, 0.602, 3.138], [0.0, 0.014, 4.931], [0.0, 3.089, 4.931], [-6.212, 0.014, 4.931], [-6.212, 3.089, 4.931], [-3.106, 0.014, 4.931], [-3.106, 3.089, 4.931], [-1.547, 2.499, 5.83], [-1.547, 0.6, 5.828], [-7.769, 2.5, 5.836], [-7.768, 0.599, 5.835], [-4.661, 2.498, 5.819], [-4.661, 0.602, 5.82], [-4.667, 4.984, 7.609], [-1.534, 4.982, 7.621], [-7.774, 4.984, 7.631], [-4.666, 3.085, 7.61], [-1.533, 3.083, 7.631], [-7.78, 3.083, 7.643], [-3.098, 0.6, 8.467], [-3.106, 2.488, 8.481], [-6.222, 0.598, 8.507], [-6.213, 2.489, 8.509], [-9.314, 0.591, 8.562], [-9.32, 2.488, 8.566], [-3.1, 4.98, 10.242], [-3.109, 3.107, 10.25], [-6.233, 4.992, 10.31], [-6.215, 3.109, 10.298], [-9.295, 4.984, 10.381], [-0.005, 3.092, 10.413], [-4.641, 0.647, 11.048], [-1.583, 0.617, 11.145], [-4.64, 2.56, 11.193], [-1.635, 2.518, 11.242], [-7.746, 0.597, 11.249], [-7.716, 2.481, 11.25], [-4.588, 0.436, 13.086], [-1.527, 0.449, 13.172], [-0.066, 3.109, 13.37], [-7.756, 0.519, 13.446], [-6.17, 3.018, 13.562], [-3.019, 2.936, 14.124], [-0.732, 1.712, 15.674], [-0.737, 4.238, 15.686], [-3.031, 0.47, 15.73], [-7.736, 2.98, 15.703], [-5.398, 1.719, 15.73], [-5.395, 4.208, 15.739], [-3.053, 2.955, 17.385], [-7.732, 0.481, 17.351], [-9.246, 2.959, 17.941], [-4.612, 0.469, 17.971], [-1.476, 0.466, 18.493], [-6.152, 2.96, 18.516], [-1.478, 2.947, 20.199], [-6.144, 0.471, 20.186], [-8.473, 4.193, 20.188], [-3.807, 1.711, 20.197], [-8.472, 1.706, 20.186], [-3.808, 4.199, 20.201], [-1.479, 0.456, 21.892], [-6.129, 2.955, 21.875], [-7.668, 0.458, 22.414], [-3.036, 2.953, 22.433], [-9.223, 2.931, 23.013], [-4.551, 0.485, 23.046]]}}], "notes_on_the_results": {"notes": ["the search could add or remove atoms at the chemical potentials given, as if from a reservoir, and the interface energy includes what that gained; had the two crystals been their only source, with pure elements left over, the same cells would give 2.42 J/m², or less if those elements reacted in turn"]}, "run_times": ["structure search with the learned potential PET-MAD (150 atoms): 667 s on 16 vCPUs (AMD EPYC).", "r²SCAN relaxation in our DFT code (150 atoms): 461 s on 16 vCPUs (Intel Xeon).", "r²SCAN single point in our DFT code (150 atoms): 1,700 s on 16 vCPUs (Intel Xeon)."]}